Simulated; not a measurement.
{"material": "amorphous Zr₃₆Hf₃₃Si₃₁ oxide", "family": "amorphous high-κ oxides", "design": {"base": "Zr", "second": "Hf", "second_percent": 33, "third": "Si", "third_percent": 31, "fourth": null, "fourth_percent": 0, "nitrogen": 0}, "nominal_atomic_percent": {"Hf": 11.0, "O": 66.67, "Si": 10.33, "Zr": 12.0}, "method": "One cell of this glass, which learned potentials quenched from the melt and DFT then relaxed. One cell's values scatter about the glass's. Springs kept the hot anions from pairing. So fast a quench leaves more disorder than a real glass has, and the composition may really crystallise or unmix. VASP then calculated the cells in r²SCAN+rVV10 at one k-point, without spin. A cell counts as relaxed if no force is over 0.15 eV/Å. A learned potential proposes how the ions follow a strain or a field, and directions in which it slides are pinned. That can leave one cell's modulus a fifth too high. The moduli are Voigt's averages, an upper bound. Neighbours are counted within 1.32 times the cation's usual distance to its three nearest anions, and their means are over the cations. The mean bond length averages each kind of bond's median. The formation energy is from the elements' crystals and molecules, whose runs had their own cutoff and k-meshes, with no correction. The electrons' responses are plain r²SCAN's. The spectrum is of independent electrons on a finer mesh, with the empty bands raised by HSE06's shift. Tauc's line is fitted where α is 30,000 to 200,000 per cm, and no gap is given where it ends well below the cells' lowest transitions. The index is at 633 nm, from ε∞ in a finite field, with that spectrum's dispersion.", "check_against_measurements": {"summary": "Against measurements on dense films and bulk glasses of oxides and oxynitrides, this method's mean error, and its root-mean-square error in a change, were: density 1% low and 5% (45 cases); Young's modulus 18% low and 21% (29 cases); index 1% high and 3% (34 cases); dielectric constant κ 3% low and 37% (76 cases); Tauc gap 13% low and 23% (31 cases, and 1 with no value). Over amorphous materials of all sorts, they were 1% high and 2% for 50 bond lengths, and 1% high and 13% for 53 coordination numbers. No formation energy or thermal conductivity was compared.", "properties": {"density": {"bar": "met", "least_change_taken_as_resolved": "12%"}, "Young's modulus": {"bar": "missed, with an error in a change of 21% (23% among films), against a bar of 11% and 64% for predicting no change", "least_change_taken_as_resolved": "26%"}, "refractive index": {"bar": "missed, with an error in a change of 4.1% among films, against a bar of 3.5% and 19% for predicting no change", "least_change_taken_as_resolved": "7%"}, "dielectric constant κ": {"bar": "missed, with an error in a change of 37% (45% among films), against a bar of 15% and 90% for predicting no change", "least_change_taken_as_resolved": "57%"}, "Tauc gap": {"bar": "missed, with an error in a change of 23%, against a bar of 9% and 39% for predicting no change", "least_change_taken_as_resolved": "26%"}, "mean bond length": {"bar": "missed, with an error in a change of 2.7% among films, against a bar of 2% and 22% for predicting no change", "least_change_taken_as_resolved": "4%"}, "mean coordination number": {"bar": "missed, with an error in a change of 13% (15% among films), against a bar of 10% and 69% for predicting no change", "least_change_taken_as_resolved": "17%"}}}, "known_limit": "In the comparison with measurements, five of nine films with much La or Zr had a calculated κ of 1.6 to 1.8 times the measured one, though two of LaLuO₃ had a third too little. So a rise in κ that comes from adding either may not be real.", "atoms_in_the_cell": {"Hf": 11, "O": 68, "Si": 11, "Zr": 12}, "density_g_per_cm3": 5.601, "youngs_modulus_gpa": 95.278, "mean_coordination": 5.441, "mean_bond_length_angstrom": 1.997, "formation_energy_ev_per_atom": -3.418, "bulk_modulus_gpa": 71.345, "shear_modulus_gpa": 37.293, "failures": [], "structure_from_the_learned_potential": {"cubic_cell_side_angstrom": 11.004, "positions_angstrom": {"Hf": [[7.828, 7.076, 5.451], [6.267, 4.267, 0.477], [8.657, 10.606, 7.539], [8.438, 1.942, 1.723], [9.025, 1.781, 5.008], [0.42, 2.555, 2.76], [4.322, 6.107, 4.461], [1.478, 6.219, 1.73], [3.12, 0.167, 10.189], [1.071, 2.93, 5.966], [4.665, 7.467, 7.346]], "O": [[5.907, 10.127, 2.925], [2.581, 10.838, 1.147], [2.826, 6.418, 0.187], [10.1, 2.863, 0.865], [4.349, 4.037, 0.757], [9.642, 0.881, 8.88], [2.319, 8.242, 1.728], [0.67, 1.223, 7.147], [5.16, 0.896, 6.254], [0.308, 0.733, 2.087], [3.93, 10.825, 8.423], [5.247, 4.112, 7.078], [6.009, 7.703, 8.779], [7.172, 3.603, 2.333], [0.561, 6.943, 4.851], [9.201, 8.051, 4.242], [3.479, 7.746, 5.255], [1.193, 0.065, 9.397], [9.3, 10.687, 5.511], [0.347, 7.273, 8.099], [6.564, 10.678, 8.126], [2.745, 8.977, 10.216], [0.142, 1.447, 4.743], [4.545, 1.915, 2.758], [3.222, 4.654, 8.789], [6.211, 2.1, 8.847], [2.887, 7.556, 8.076], [5.216, 7.501, 3.2], [9.475, 4.699, 8.605], [2.902, 5.607, 3.053], [8.252, 0.164, 0.567], [9.941, 3.315, 6.242], [0.723, 2.702, 9.329], [5.823, 6.624, 5.895], [7.495, 5.641, 4.079], [7.085, 2.361, 0.267], [0.641, 4.879, 6.829], [3.235, 2.077, 10.186], [9.044, 5.157, 0.222], [1.926, 3.199, 1.419], [8.003, 9.514, 9.577], [8.486, 7.062, 9.595], [8.06, 8.426, 7.247], [0.498, 9.433, 4.001], [0.024, 7.546, 2.319], [9.494, 2.829, 3.323], [6.922, 8.915, 4.891], [10.508, 9.822, 7.606], [7.002, 4.852, 9.707], [3.308, 5.525, 6.299], [5.204, 4.358, 3.862], [9.614, 9.739, 2.217], [0.659, 5.093, 10.999], [1.873, 3.216, 4.097], [7.379, 8.42, 1.67], [2.859, 2.947, 6.783], [3.453, 10.358, 3.783], [1.655, 9.189, 6.654], [10.92, 9.184, 10.987], [10.947, 4.823, 2.306], [6.285, 6.087, 1.247], [4.816, 8.264, 0.74], [7.265, 3.114, 5.017], [8.055, 1.42, 6.777], [5.101, 0.111, 0.076], [4.932, 9.327, 6.62], [9.11, 5.901, 6.38], [8.015, 0.806, 3.413]], "Si": [[8.501, 5.413, 9.693], [7.563, 8.128, 8.754], [0.229, 1.26, 8.775], [10.782, 7.936, 3.879], [10.389, 4.468, 0.809], [5.957, 7.569, 1.695], [3.666, 4.23, 7.309], [9.991, 4.758, 7.049], [6.873, 4.185, 3.844], [3.242, 7.971, 0.387], [5.114, 10.754, 7.389]], "Zr": [[3.528, 3.559, 2.57], [0.374, 10.499, 5.853], [7.925, 9.773, 3.406], [6.276, 2.417, 6.919], [1.568, 6.86, 6.575], [4.813, 9.197, 4.514], [4.346, 0.122, 2.141], [1.182, 8.921, 8.676], [8.993, 9.219, 0.414], [6.739, 0.667, 10.118], [0.786, 9.833, 1.831], [2.245, 3.723, 10.279]]}}, "structure_relaxed_by_dft": {"cubic_cell_side_angstrom": 10.971, "positions_angstrom": {"Hf": [[7.801, 7.061, 5.439], [6.263, 4.254, 0.441], [8.63, 10.573, 7.516], [8.43, 1.934, 1.697], [9.003, 1.785, 4.978], [0.427, 2.568, 2.752], [4.315, 6.099, 4.45], [1.473, 6.183, 1.739], [3.097, 0.189, 10.166], [1.081, 2.922, 5.956], [4.649, 7.341, 7.389]], "O": [[5.905, 10.106, 2.95], [2.564, 10.809, 1.153], [2.833, 6.376, 0.194], [10.086, 2.855, 0.848], [4.352, 4.003, 0.751], [9.598, 0.898, 8.842], [2.304, 8.199, 1.738], [0.668, 1.22, 7.119], [5.142, 0.785, 6.177], [0.288, 0.756, 2.046], [3.884, 10.804, 8.39], [5.262, 4.106, 7.004], [5.996, 7.666, 8.806], [7.151, 3.579, 2.303], [0.565, 6.893, 4.793], [9.172, 8.034, 4.233], [3.462, 7.721, 5.246], [1.177, 0.088, 9.381], [9.268, 10.651, 5.472], [0.321, 7.24, 8.077], [6.536, 10.632, 8.112], [2.732, 8.957, 10.206], [0.153, 1.455, 4.71], [4.545, 1.894, 2.768], [3.305, 4.691, 8.787], [6.128, 2.082, 8.776], [2.852, 7.576, 8.062], [5.222, 7.49, 3.219], [9.465, 4.684, 8.591], [2.911, 5.587, 3.051], [8.196, 0.145, 0.578], [9.919, 3.301, 6.227], [0.713, 2.744, 9.278], [5.816, 6.616, 5.886], [7.487, 5.632, 4.049], [7.117, 2.374, 0.206], [0.656, 4.87, 6.802], [3.193, 2.101, 10.148], [8.956, 5.111, 0.237], [1.916, 3.265, 1.41], [8.003, 9.496, 9.538], [8.478, 7.046, 9.595], [8.039, 8.38, 7.232], [0.493, 9.393, 3.962], [10.96, 7.504, 2.27], [9.469, 2.842, 3.3], [6.909, 8.911, 4.92], [10.475, 9.795, 7.574], [6.961, 4.858, 9.624], [3.319, 5.534, 6.315], [5.197, 4.348, 3.845], [9.594, 9.716, 2.202], [0.617, 5.122, 10.958], [1.904, 3.203, 4.09], [7.369, 8.382, 1.694], [2.863, 2.94, 6.799], [3.43, 10.319, 3.794], [1.618, 9.128, 6.609], [10.893, 9.145, 10.929], [10.9, 4.808, 2.311], [6.246, 6.06, 1.24], [4.803, 8.258, 0.765], [7.251, 3.092, 4.976], [8.019, 1.404, 6.744], [5.072, 0.139, 0.081], [4.913, 9.208, 6.674], [9.078, 5.881, 6.369], [7.999, 0.823, 3.392]], "Si": [[8.472, 5.395, 9.659], [7.547, 8.101, 8.744], [0.221, 1.287, 8.751], [10.743, 7.895, 3.835], [10.335, 4.466, 0.808], [5.946, 7.544, 1.712], [3.688, 4.221, 7.301], [9.976, 4.745, 7.033], [6.862, 4.175, 3.812], [3.234, 7.94, 0.395], [5.082, 10.666, 7.376]], "Zr": [[3.541, 3.55, 2.573], [0.372, 10.47, 5.815], [7.917, 9.766, 3.423], [6.228, 2.365, 6.846], [1.559, 6.866, 6.544], [4.807, 9.185, 4.563], [4.336, 0.096, 2.155], [1.157, 8.887, 8.677], [8.961, 9.164, 0.416], [6.712, 0.676, 10.081], [0.78, 9.813, 1.809], [2.247, 3.769, 10.254]]}}, "run_times": ["melt and quench on the learned potential PET-MAD-S 1.6 (with VASP's single points, to correct its pressure), 6 runs (99 to 102 atoms): 3,791 to 6,526 s each on 4 vCPUs (AMD EPYC, Intel Xeon).", "r²SCAN+rVV10 relaxation in VASP, 6 runs (99 to 102 atoms): 240 to 893 s each on 16 vCPUs (AMD EPYC, Intel Xeon).", "r²SCAN response to a field in VASP, 4 runs (99 to 102 atoms): 784 to 2,033 s each on 16 vCPUs (AMD EPYC, Intel Xeon).", "r²SCAN+rVV10 force constants in VASP, 4 runs (99 to 102 atoms): 575 to 862 s each on 16 vCPUs (AMD EPYC, Intel Xeon).", "r²SCAN+rVV10 elastic constants in VASP, 6 runs (99 to 102 atoms): 656 to 1,314 s each on 16 vCPUs (AMD EPYC, Intel Xeon).", "HSE06 levels in VASP, 4 runs (99 to 102 atoms): 119 to 257 s each on 16 vCPUs (AMD EPYC, Intel Xeon).", "r²SCAN optical spectrum in VASP, 4 runs (99 to 102 atoms): 564 to 1,007 s each on 16 vCPUs (AMD EPYC, Intel Xeon)."]}